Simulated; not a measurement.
{"formula": "PbCo2F8", "space_group": "I-42m", "property": "refractive index and optical absorption", "method": {"name": "r²SCAN+U by independent particles, moved to HSE06's gap, without excitons, local fields, phonons or spin–orbit coupling", "program": "dft", "known_error": "We have no test on magnets, and in our tests on 54 other crystals with direct gaps over 1.2 eV, it missed the refractive index measured below the gap by 3% on average."}, "notes": ["In a magnet one shift for all transitions is crude, and those within an ion's own shell, which colour many such crystals, are missing. If p, d or f levels of Pb form a band edge, spin–orbit coupling mixes them, which can brighten a weak or forbidden transition, though not one that parity forbids.", "The onsets share the error of HSE06's gap. In our tests on 44 magnetic insulators of 3d metals, HSE06 missed the measured gap, mostly an edge of absorption, by 0.7 eV on average, and was usually too wide.", "Coordinates of k are in the reciprocal axes of the conventional cell.", "The remaining notes are on the crystal's structure and ground state.", "In our tests on five chlorides and bromides, the gap in r²SCAN with a U was up to 1.5 eV too narrow. We have tested no fluoride, whose gap may be several eV too narrow.", "r²SCAN+U can choose the wrong magnetic order, or give one to a crystal that really has none."], "values": {"refractive_index_at_long_wavelengths": 1.76, "electronic_permittivity": 3.11, "refractive_index_at_589_nm": 1.82, "refractive_index_at_589_nm_by_polarisation": {"across c": 1.81, "along c": 1.85}, "birefringence_at_long_wavelengths": 0.039, "birefringence_at_589_nm": 0.048, "abbe_number": 17, "onset_of_direct_absorption_at_1_per_μm_eV": 3.19, "onset_above_band_gap_eV": 0.23, "onset_of_direct_absorption_at_10_per_μm_eV": 4.23, "direct_absorption_at_589_nm_per_μm": 0, "efficiency_of_an_ideal_solar_cell_0.5_μm_thick_by_direct_absorption_percent": 2.5}, "structure": {"cell": {"a": 4.794, "c": 12.549}, "sites": [["Pb", "2a", 0, 0, 0], ["Co", "4e", 0, 0, 0.3049], ["F", "8i", 0.1948, 0.1948, 0.4073], ["F", "8i", 0.2054, 0.2054, 0.1966]], "relaxed_in": "r²SCAN+U (U = 2.3 eV on Co)", "starting_structure": "a calculated one from the Open Quantum Materials Database"}, "ground_state": {"method": "r²SCAN+U", "program": "dft", "energy_above_hull_meV_per_atom": 25, "magnetic_order": "antiferromagnetic"}, "notes_on_the_results": {"notes": ["Every transition is moved up by 1.27 eV, which makes the least direct gap 3.11 eV, as in HSE06. The band gap in HSE06 is 2.96 eV, and without phonons nothing is absorbed between the two.", "The transition across r²SCAN+U's least direct gap, at a point near k = (0.2, 0.2, 1), is forbidden or nearly so: its Kane energy 2|p|²/m is under 0.01 eV. No transition at that point up to 3.0 eV higher has a mean Kane energy of 1 eV.", "The polarisations' onsets lie close together: their spread, from where one reaches 1 per μm to where all do, is 0.04 eV.", "Up to 10 eV, the mean ε₂, smoothed by 0.1 eV, has 5 peaks, of which the lowest in energy and the most prominent are 0.29 at 3.5 eV, 3.4 at 4.6 eV, 2.4 at 5.4 eV and 3.0 at 9.0 eV.", "Sunlight (AM1.5G) offers 2.1 mA/cm² above the band gap of 2.96 eV, of which a film 500 nm thick on a mirror, with no reflection at its front, absorbs 1.0 by direct transitions. With only the radiative loss of a perfect absorber with that gap, a film's efficiency would be 2.5%.", "The remaining notes are on the crystal's structure and ground state.", "The crystal's relaxation began in space group I-4 with 11 atoms in the primitive cell, and ended within 0.03 Å of the higher symmetry of space group I-42m.", "By learned potentials' estimate, a mixture with Pb₅Co₃F₁₉ (structure by analogy, space group Cc), which is large and not calculated here, lies about 8 meV per atom below the lowest calculated mixture of competing phases. That is too little for an estimate to count, so the energy above the hull may be too low. The estimate rests on a structure that a learned potential relaxed, and DFT didn't."]}, "run_times": {"this_property": ["HSE06 single point with band energies (11 atoms, 75 k-points, bands at 6 k-points, spin-polarised): 50 s on 16 vCPUs (Intel Xeon).", "r²SCAN+U single point with independent-particle optics (11 atoms, 256 k-points, 95 bands, k·p interpolation between the k-points, spin-polarised): 4.2 min on 4 vCPUs (Intel Xeon).", "r²SCAN+U single point with independent-particle optics (11 atoms, 256 k-points, 1 k-point for the optics, 26 empty bands, spin-polarised): 2.9 min on 4 vCPUs (Intel Xeon).", "Together these used 42 vCPU-minutes."]}}